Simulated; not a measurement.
{"formula": "Ir2CoSi", "space_group": "Cmcm", "property": "Mössbauer parameters", "of": {"nucleus": "193Ir"}, "method": {"name": "r²SCAN", "program": "dft", "known_error": "These runs use the DFT code's usual PAW data, as the ground state did."}, "notes": ["The hyperfine field rests on the calculated magnetic order, leaves out its orbital and dipolar parts, which can be as large, and isn't given as a value. It has hardly been tested at this nucleus, and may be several times off.", "Spin–orbit coupling is left out, which can move the gradients at and beside Ir. In our tests it moved some heavy elements' by next to nothing, and Bi's in Bi₂Se₃ by over half.", "The gradients are those of the magnetic state, whose order, uneven filling of the orbitals or slight distortion can give a site a gradient or an asymmetry that the structure's symmetry forbids.", "The remaining notes are on the crystal's structure and ground state.", "r²SCAN puts the magnetic metals Cr, Fe and Co too low in energy beside many of their compounds, so one that has been made can seem unstable, most of all where that element is among its competing phases.", "r²SCAN can give a metal moments that are too large, or that the real one lacks, and can choose the wrong order."], "caution": "The crystal's structure or ground state is in some doubt; see the notes after the results.", "values": {"sites": {"Ir": {"isomer_shift_mm_per_s": -0.41, "quadrupole_splitting_mm_per_s": -0.58, "Vzz_1e21_V_per_m2": -3.74, "asymmetry": 0.18, "Vzz_axis": "at 44° to its shortest bond (to Si)", "contact_hyperfine_field_T": null}}}, "structure": {"cell": {"a": 2.791, "b": 10.389, "c": 7.167}, "sites": [["Ir", "8f", 0, 0.1289, 0.0412], ["Co", "4c", 0, 0.4688, 0.25], ["Si", "4c", 0, 0.7599, 0.25]], "relaxed_in": "r²SCAN", "starting_structure": "a calculated one from the Alexandria database"}, "ground_state": {"method": "r²SCAN", "program": "dft", "energy_above_hull_meV_per_atom": 106, "magnetic_order": "ferromagnetic", "kind_of_order_is_decided_in_this_method": false}, "notes_on_the_results": {"notes": ["The parameters are for atoms at rest. Velocities are for the γ ray of 73 keV. The splitting has the sign of eQVzz, for the ground level's tabulated quadrupole moment Q of +751 mb (Stone, IAEA, INDC(NDS)-0833, 2021).", "At Ir the calculation gives a contact hyperfine field of −48.1 T, counted as positive along the crystal's net spin moment.", "By Löwdin's projections in the DFT code, Ir's d orbitals hold 8.10 electrons, and dxy + dx²−y² − (dxz + dyz)/2 − dz² is −0.03, with z along the axis of Vzz. These counts move charge from anions to cations, so they compare only between sites with like neighbours, and to about 0.03 electron. A positive imbalance makes Vzz more positive, but uneven p orbitals, which aren't counted, often outweigh it.", "The isomer shift is against Ir metal, from the density at the nucleus by a straight line that is fitted to the measured shifts of 7 sites. So few sites make the known error itself unsure, and five of them are complex ions, which we calculated in salts of our own choice.", "The remaining notes are on the crystal's structure and ground state.", "The magnetic order is undecided, since the lowest states are too close to rank with confidence."]}, "run_times": {"this_property": ["r²SCAN single point with electric field gradients (8 atoms, 3,888 k-points, spin-polarised): 55 s on 16 vCPUs (Intel Xeon).", "r²SCAN single point with electric field gradients on a coarser k-mesh as a check (8 atoms, 1,800 k-points, spin-polarised): 75 s on 16 vCPUs (Intel Xeon).", "r²SCAN single point (8 atoms, 864 k-points, spin-polarised): 30 s on 16 vCPUs (Intel Xeon).", "Together these used 43 vCPU-minutes."]}}